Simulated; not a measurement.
{"formula": "CoNi2Pt4Cu", "space_group": "P4mm", "property": "band gap", "method": {"name": "HSE06, without phonons or spin–orbit coupling", "program": "dft", "known_error": "In our tests HSE06 closed several narrow gaps, of up to 0.3 eV, and an optical one of 0.75 eV. A zero can also be false where the real crystal has a lower symmetry."}, "notes": ["The remaining notes are on the crystal's structure and ground state.", "r²SCAN puts the magnetic metals Cr, Fe and Co too low in energy beside many of their compounds, so one that has been made can seem unstable, most of all where that element is among its competing phases.", "r²SCAN can give a metal moments that are too large, or that the real one lacks, and can choose the wrong order."], "values": {"band_gap_eV": 0.0}, "structure": {"cell": {"a": 2.711, "c": 14.436}, "sites": [["Co", "1a", 0, 0, 0], ["Ni", "1a", 0, 0, 0.2518], ["Ni", "1a", 0, 0, 0.4989], ["Pt", "1b", 0.5, 0.5, 0.1264], ["Pt", "1b", 0.5, 0.5, 0.3758], ["Pt", "1b", 0.5, 0.5, 0.6211], ["Pt", "1b", 0.5, 0.5, 0.8761], ["Cu", "1a", 0, 0, 0.748]], "relaxed_in": "r²SCAN", "starting_structure": "a calculated one, made by putting other elements into a structure from the Materials Project or the Crystallography Open Database and relaxing it with the learned potential PET-OMat"}, "ground_state": {"method": "r²SCAN", "program": "dft", "energy_above_hull_meV_per_atom": 6, "band_gap_eV": 0.0, "band_gap_with_spin_orbit_eV": 0.0, "magnetic_order": "ferromagnetic"}, "notes_on_the_results": {"notes": ["Neither spin has a gap at the Fermi level in HSE06."]}, "run_times": {"this_property": ["HSE06 single point with band energies (8 atoms, 162 k-points, bands at 11 k-points, spin-polarised): 65 s on 16 vCPUs (AMD EPYC).", "HSE06 single point (8 atoms, 162 k-points, spin-polarised): 33 s on 16 vCPUs (AMD EPYC).", "Together these used 26 vCPU-minutes."]}}